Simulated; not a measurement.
{"title": "Electromigration: the electrons' wind on Si as it jumps into a vacancy of PtSi", "method": "Plane-wave PAW DFT, at 570 eV with a Fermi–Dirac smearing of 0.1 eV and no spin–orbit coupling, in a cell of 128 sites at the cold lattice. PBEsol relaxed this named jump's ends, from shaken starts, and its path, by a nudged elastic band of five images that also tried three routes to the side, and searched its start and top for lower electronic states. Other routes through the crystal weren't searched here. On a spline through that band, and with no further relaxation, 11 images gave self-consistent Hamiltonians on 4×4×4 k-points, which the program projected on s, p and d orbitals on 2×2×2. The highest energy is that of a parabola through the top three. The wind is from our own script, and not from that program. It sets each Hamiltonian into the infinite crystal, solves for the scattered waves at the Fermi level (broadened by 0.06 eV) to all orders, fills them as a current would with one relaxation time for all, and sums their work on the atom and its yielding neighbours. Between images it interpolates the Hamiltonians by a cubic, and takes more points of that wherever the force peaks. r²SCAN, RPBE and LAK take the same path, scaled to each one's own volume of the crystal, and start from the same spin state. This is a jump in the bulk, whereas atoms in a thin line mostly move along its boundaries and faces. LAK's energies aren't given.", "our tests": "From cells of 64 sites to ones of 108 or 125, r²SCAN's K changed by 1 to 11% for the own atoms of Al, Cu and Mo, by 9 µΩ·cm (over half of a value near zero) for Rh's, and by 40% for Ni in NiAl. From about 100 sites to twice as many, it changed by 7% for that jump and by 4% for one of Al in CuAl2. Twice as many images changed it by 2% or less for Mn in Cu and Nb in Al3Nb, by 3 and 12 µΩ·cm (17% and nearly all, of values near zero) for Ir in IrAl and Rh in RhSi, and by 6 to 48% for Co in Cu, Rh, Ir, W and Co2Si, whose electronic state seems to switch on the way. A band of 11 images changed it by at most 5% in five crooked jumps, and twice the broadening raised Mo's by 11%. On unrelaxed jumps in PBEsol, a rough second route through the program's own linear response gave the force at the top within about 15% in Cu and Al and 35% in Mo. The single relaxation time is untested, and matters most where electrons and holes nearly cancel.", "lab check": "This method missed its lab check. Against 14 firmly measured effective charges times resistivities, nearly all in noble or simple metals, the main method had the wrong sign in 1 (sodium, whose cold cell distorted), and erred by a factor of 1.7 on average, with a wrong sign counted as tenfold. Against 14 less certain ones it had the wrong sign in 4, and the factor was 3.3. In transition metals its sign was wrong in 3 of 4. Most measurements include the direct force, and laboratories differ severalfold. We found none for Ru, Mo, Rh, Ir, W or a compound.", "host": {"formula": "PtSi", "structure": "MnP type", "space group": "Pnma (62)", "a, b and c in PBEsol, Å": [5.58, 3.608, 5.919], "note": "In r²SCAN this crystal distorted by about 0.1 Å throughout its point defects' cells, so PBEsol relaxes it, and the other functionals only take that structure. In our separate runs the perfect crystal also has imaginary harmonic phonons in r²SCAN and RPBE, and very slight ones in PBEsol, though they hadn't converged with their meshes."}, "jump": {"sites": "from the Si site to another", "length, Å": 2.86, "in units of a, b and c": [-0.36, -0.5, -0.17], "its path, in PBEsol": "With its copies this jump leads only along chains. By itself it then carries matter only that way, so K along the jump needn't be that of the drift. The path bends 0.6 Å off the straight line."}, "result": {"about": "K is the current's work over the whole jump, divided by the jump's length, the charge e and the current density. It's negative where the atom is pushed along the electrons' flow, towards the anode, and K over the metal's resistivity is the wind's part of this jump's effective charge Z*. The field's direct force isn't in it. An element's measured Z* combines all the jumps that carry it through the crystal, and a solute's also has the flow of vacancies around it.", "the wind's coefficient K, in µΩ·cm, for a current along the jump": {"PBEsol": -65, "r²SCAN": -71, "RPBE": -77, "LAK": -84}, "K with the Fermi level 0.05 eV lower and higher, in PBEsol": [-66, -63], "direction": "As calculated, with the current along the jump, the wind pushes it along the electrons' flow in each method, and their range is 26% of their mean. K's real sign may be the opposite, since this method often had the wrong sign against the few, uncertain measurements in transition metals.", "K for other currents, over the jump's length in their direction, in PBEsol": {"along a": -39, "along b": -103}, "the size of its mean force at 10 MA/cm², in PBEsol, eV/µm": 0.065, "the highest energy over the start, with no current, eV": {"PBEsol": 1.08, "r²SCAN": 1.05, "RPBE": 0.95}, "rates": {"about": "The common logarithm of (kT/h) exp(−E/kT), per second, for this jump once the vacancy is there, with the highest energy as E. The prefactor is assumed, so it may be a power of ten or two off. In our tests, larger cells changed such barriers by up to 7%, or by up to about 2.5 powers of ten at 105 °C.", "105 °C": {"PBEsol": -1.5, "r²SCAN": -1.1, "RPBE": 0.2}, "400 °C": {"PBEsol": 5.1, "r²SCAN": 5.3, "RPBE": 6.0}}}, "along the path, in PBEsol": {"the atom's progress along the jump at each image, Å": [0.15, 0.32, 0.56, 0.84, 1.12, 1.44, 1.78, 2.09, 2.35, 2.54, 2.71], "energy at each image, eV": [0.0, 0.09, 0.44, 0.9, 1.06, 1.06, 1.02, 0.68, 0.25, 0.06, 0.0], "K in each stretch between images, µΩ·cm": [-78, -94, -135, -150, -102, -73, -39, 2, 3, -10], "its nearest atoms in PBEsol, Å": {"at the start": ["1 Pt at 2.39", "1 Pt at 2.44", "1 Pt at 2.45", "1 Pt at 2.48", "1 Pt at 2.68", "1 Pt at 2.77", "1 Si at 2.78"], "at the top": ["2 Pt at 2.30", "1 Pt at 2.53", "1 Pt at 2.61", "1 Si at 2.65"]}, "the whole defect's resistivity, µΩ·cm per at.%": {"by our script, with Ziman's formula, along the jump": {"at the start": 14.5, "at the middle image": 22.7}}}, "series": ["The electrons' wind on the host atoms in conductors for wiring"], "structures, in PBEsol": {"crystal": {"primitive vectors, Å": [[0.0, -3.6078, 0.0], [-5.5804, 0.0, 0.0], [0.0, 0.0, -5.9187]], "atoms, Å": ["Si -1.7996 -2.7058 -2.4607", "Si -3.7808 -0.9019 -3.4579", "Si -4.5898 -2.7058 -0.4986", "Si -0.9906 -0.9019 -5.42", "Pt -2.8051 -2.7058 -4.7822", "Pt -2.7753 -0.9019 -1.1365", "Pt -0.0149 -2.7058 -4.0958", "Pt -5.5654 -0.9019 -1.8229"], "supercell, in primitive vectors": [[-2, 2, 0], [-2, -2, 0], [2, 0, 2]]}, "the jump's two sites, Å": [[-1.7996, -2.7058, -2.4607], [-3.7808, -4.5097, -3.4579]], "the atom and its nearest at the start, from its first site": ["Si -0.119 -0.076 -0.06", "Pt -0.961 -1.804 1.357", "Pt -0.949 0.041 -2.356", "Pt 1.781 -0.005 -1.613", "Pt -0.967 1.806 1.315", "Pt 1.806 -1.806 0.653", "Pt 1.805 1.795 0.643", "Si -1.982 1.747 -1.011", "Si -2.742 -0.039 1.903", "Si 0.747 -1.804 -2.909", "Si -0.119 -3.533 -0.06", "Si 2.787 -0.002 1.96", "Si 0.779 1.791 -2.955", "Si 0.797 -1.805 2.962", "Si 0.808 1.8 2.955", "Si -0.005 3.6 -0.009", "Pt -1.008 0.019 3.602", "Pt -3.774 0.033 -1.641", "Pt -3.752 -1.806 0.639", "Pt -3.754 1.794 0.641", "Si 3.581 -1.805 -0.988"], "the atom and its nearest at the top, from its first site": ["Si -0.377 -1.101 -0.633", "Pt -1.017 -1.87 1.437", "Pt -1.042 0.169 -2.428", "Pt 1.721 -0.109 -1.632", "Pt 1.779 -1.887 0.617", "Si -0.026 -3.653 0.005", "Si 0.855 -1.874 -3.022", "Pt -0.927 -3.421 -2.266", "Si -1.93 1.782 -0.956", "Pt 1.823 -3.725 -1.638", "Si -2.702 -0.05 1.874", "Pt -1.037 1.879 1.346", "Pt -3.769 -1.835 0.643", "Pt -3.799 0.01 -1.656", "Pt 1.797 1.787 0.625", "Si 0.809 -1.836 2.957", "Si 0.792 1.76 -2.952", "Si 3.59 -1.759 -0.989", "Pt -0.984 -1.736 -4.591", "Si 2.742 -0.026 1.913", "Si -2.843 -0.026 -3.943"]}, "run_times": ["PBEsol relaxation of the perfect crystal (8 atoms): 22 s on 8 vCPUs (AMD EPYC).", "PBEsol relaxations and nudged elastic band in the DFT code (127 atoms): 4,381 s on 16 vCPUs (AMD EPYC).", "PBEsol single points along a jump, with their models in local orbitals, in the DFT code (127 atoms): 8,017 s on 32 vCPUs (AMD EPYC 9755).", "r²SCAN stresses of the perfect crystal, for its volume, in the DFT code (8 atoms): 45 s on 8 vCPUs (AMD EPYC).", "r²SCAN single points along a jump, with their models in local orbitals, in the DFT code (127 atoms): 9,795 s on 32 vCPUs (Intel Xeon).", "RPBE stresses of the perfect crystal, for its volume, in the DFT code (8 atoms): 37 s on 8 vCPUs (AMD EPYC).", "RPBE single points along a jump, with their models in local orbitals, in the DFT code (127 atoms): 5,498 s on 32 vCPUs (Intel Xeon).", "LAK stresses of the perfect crystal, for its volume, in the DFT code (8 atoms): 73 s on 8 vCPUs (Intel Xeon).", "LAK single points along a jump, with their models in local orbitals, in the DFT code (127 atoms): 10,323 s on 32 vCPUs (AMD EPYC 9755).", "PBEsol residual resistivity in the DFT code (127 atoms): 446 s on 16 vCPUs (AMD EPYC)."]}